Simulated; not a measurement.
{"formula": "MnB4", "space_group": "Immm", "property": "phonon-limited electrical resistivity", "method": {"name": "An attempt at harmonic phonons and their coupling to each spin's electrons by linear response in PBEsol, without spin–orbit coupling", "program": "dft", "known_error": "It leaves out magnons and disorder of the spins, and in our tests it gave 0.24 to 0.79 times the measured resistivities of seven magnets that are ordered at 300 K, and Fe's current a polarisation of 21%, against 77% measured in a film (arXiv:2412.20531)."}, "notes": ["It's in PBEsol since the DFT code's linear response in r²SCAN doesn't take magnets.", "The remaining notes are on the crystal's structure and ground state.", "A real form can lie above another if it is made at high pressure or temperature. DFT can also misrank two forms, as r²SCAN puts rutile above anatase, and hcp Co above bcc.", "r²SCAN can give a metal moments that are too large, or that the real one lacks, and can choose the wrong order."], "caution": "The crystal's structure or ground state is in some doubt; see the notes after the results.", "structure": {"cell": {"a": 2.947, "b": 4.62, "c": 5.348}, "sites": [["Mn", "2a", 0, 0, 0], ["B", "8l", 0, 0.2029, 0.3408]], "relaxed_in": "r²SCAN", "starting_structure": "a calculated one from the Materials Project"}, "values": {"resistivity_300K_microohm_cm": null}, "ground_state": {"method": "r²SCAN", "program": "dft", "energy_above_hull_meV_per_atom": 12, "magnetic_order": "antiferromagnetic"}, "notes_on_the_results": {"notes": ["No value is given. In PBEsol it has an imaginary harmonic phonon, of 21.3i meV at Γ, as folded into the magnetic cell's zone. In this magnetic order the crystal may distort, or be held by its atoms' own motion, or the functional may be wrong. In that phonon, B has 100% of the atoms' mean square displacement. That displacement is 55% along b and 45% along c. Of the mean square motion between B and its nearest neighbours (B), nearly all is across the bonds. The run stops at the first phonon past about 2.5i meV, so any that it hadn't reached may be more strongly imaginary. For the linear response, the crystal was first relaxed again in PBEsol, where its volume is 1.3% smaller. The moments within its atoms' spheres are 25% below the ground state's.", "The remaining notes are on the crystal's structure and ground state.", "The crystal lies 12 meV per atom above another structure of this formula, one from the Materials Project in space group Pnnm."]}, "run_times": {"this_property": ["PBEsol single point, 2 runs (10 atoms, spin-polarised): 6 s (144 k-points) and 9 s (1,232 k-points) on 4 vCPUs (AMD EPYC).", "PBEsol relaxation (10 atoms, 540 k-points, spin-polarised, 7 steps): 8 s on 16 vCPUs (AMD EPYC).", "PBEsol DFPT electron–phonon coupling with its ground state and Boltzmann resistivity, stopped early after an imaginary phonon (10 atoms, 648 k-points, 24-point q-mesh, spin-polarised): 2.1 min on 60 vCPUs (Intel Xeon).", "Together these used 2.1 vCPU-hours."]}}